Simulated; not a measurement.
{"material": "amorphous SiO₂/largely crystalline HfO₂ with an oxide layer of 50% Ce and 50% Yb, at 3.6×10¹⁴ cations/cm²", "family": "thinner and thicker dipole layers between amorphous silica and largely crystalline hafnia", "design": {"dopant": "Ce", "codopant": "Yb", "share": 50, "cations": 4}, "added_cations_1e14_per_cm2": {"Ce": 1.81, "Yb": 1.81}, "method": "Learned potentials made this structure. NEP89 quenched the two films, and PET-MAD relaxed them, and then, with every mass set to 25 u, melted the middle of the stack at 5000 K, held it at 3200 K for 4.5 ps, cooled it to 1400 K in 9 ps and then to 100 K, and relaxed it. r²SCAN in VASP at 420 eV (PAW, Γ point, dipole correction) then relaxed it for up to 12 steps, towards 0.12 eV/Å. Atoms tagged 0 stayed where the potentials put them, and those tagged 2 moved as one body. A threshold shift is the vacuum step of a blank, which is the same stack with a layer of HfO₂, less this stack's. The learned potential is poor for open 4f shells, so it melted Lu in place of Yb, and only the DFT relaxation tells the two apart. There Yb is trivalent, with its 4f electrons held in the core, so their levels are left out of the gap. Our DFT code has no PAW file of Eu, Gd or Yb with 4f in the core, so VASP calculated these cells. The undoped ones are our DFT code's. The blank's layer has as many cations as this one. What HSE06 adds to the blank is taken from a blank with eight. No cell was tested for whether bonds still join the silica to the hafnia.", "check_against_measurements": "At this dose the method failed its check. With La, Al and Y, mean shifts from the blank were 0.165 V off, where predicting no shift gives 0.166, though the three came out in the measured order. From the stack with no layer, which wasn't the check's zero, they were 0.05 V off. The measured values were interpolated or scaled from other doses, and the other elements and quantities are unchecked at this one. No measured shift was compared for Ce. No measured shift was compared for Yb.", "limits": "There is no silicon channel, gate metal or fixed charge, and the layer was put at the interface by hand. The potentials have no explicit long-range electrostatics. PET-MAD's energies favour large dipoles more than r²SCAN's do, so it probably exaggerates differences between layers. The slab's free faces can set its gap. The melt's height is fixed by an assumed volume for each oxide, which the added thickness mostly repeats.", "note": "This is one small glass. Its step scatters from glass to glass by 0.6 to 1.2 V, depending on the layer, so only the mean of many is a prediction. A state's shares are of its weight inside VASP's PAW spheres, and another division would give other shares.", "zero_of_the_shifts": "The blank only adds HfO₂ to HfO₂, which should shift nothing, yet its vacuum step lies 0.21 ± 0.05 V from that of the stack with no layer, for an unknown cause. So the zero of these shifts is unsure by about that much, and those from the blank were mostly more negative than the measured ones.", "threshold_shift_of_all_cells_V": {"mean": -0.228, "standard_error": 0.074, "cells": 122, "mean_from_the_stack_with_no_layer": -0.015}, "r2SCAN": {"vacuum_step_hafnia_less_silica_eV": -0.504, "slab_gap_eV": 0.756, "highest_filled_state_shares": {"O": 0.89, "Si": 0.0, "Hf": 0.11, "Ce": 0.0, "Yb": 0.0}, "lowest_empty_state_shares": {"O": 0.02, "Si": 0.0, "Hf": 0.0, "Ce": 0.98, "Yb": 0.0}, "threshold_shift_V": -0.181, "largest_force_left_eV_per_angstrom": 0.312, "dopants": {"Ce": {"effective_coordination_number": 3.81, "oxygen_bond_angstrom": 2.155, "share_of_its_oxygens_on_Si": 0.5, "share_of_its_oxygens_on_Hf": 0.62}, "Yb": {"effective_coordination_number": 4.62, "oxygen_bond_angstrom": 2.167, "share_of_its_oxygens_on_Si": 0.56, "share_of_its_oxygens_on_Hf": 0.56}}, "Si_O_Si_bridges": 43, "oxygens_on_one_Si": 10, "O_O_bonds": 0}, "structure_from_the_learned_potentials": {"cell_angstrom": [10.5, 10.5, 28.0], "elements": "O O O Si O Si Si Si O O O O O O Si O Si Si O O O O O O Si O Si O O Si Si Si O Si O O O Si Si O O O O O O O O Si O O O Si O Si O O O O O O Si O Si O Si O Si O Si O Si O O O O O O O Hf O O O O O O Hf Hf Hf O Hf O Hf O O Hf O O O O O O O O O O Hf O O Hf O O O O Hf O Hf Hf O O O O Hf O Hf O O Hf O O O Hf Hf O O Hf Hf Hf Hf O Hf Hf O O Hf Ce Ce O O O O O Yb O Yb O", "tags": "10100011111111100111100011000101010111110011101110101110000000100111000011211211212212221111122212121121122211221111222221211221111121222221222111111111111", "positions_angstrom": [[3.739, 8.624, 10.68], [4.009, 0.845, 5.849], [1.51, 1.9, 12.224], [4.506, 9.771, 5.964], [3.148, 3.468, 6.316], [2.521, 4.906, 6.913], [3.069, 4.992, 9.89], [9.147, 2.946, 9.365], [5.665, 8.033, 14.712], [0.307, 5.774, 12.989], [7.745, 10.056, 12.019], [10.169, 0.104, 11.618], [1.708, 5.399, 10.684], [9.522, 8.076, 12.543], [10.052, 2.489, 14.62], [4.399, 2.02, 8.209], [7.486, 9.611, 6.155], [4.14, 2.134, 9.792], [3.886, 1.704, 13.0], [3.318, 0.917, 10.478], [9.729, 1.063, 15.324], [7.993, 0.663, 6.014], [10.472, 0.589, 6.399], [8.596, 8.468, 5.741], [5.204, 8.99, 11.262], [6.558, 5.23, 10.345], [9.773, 7.464, 6.297], [3.448, 8.718, 5.253], [9.188, 4.302, 8.426], [2.819, 0.953, 12.039], [3.411, 1.947, 6.912], [9.362, 6.469, 12.834], [0.634, 7.739, 5.408], [10.486, 1.691, 11.776], [2.069, 1.305, 7.57], [2.255, 9.935, 12.273], [2.235, 7.354, 12.424], [9.118, 9.347, 11.615], [1.792, 5.789, 12.317], [8.011, 3.163, 10.514], [2.666, 6.396, 6.205], [0.243, 10.16, 8.794], [9.081, 8.695, 10.113], [3.297, 3.437, 10.181], [2.799, 4.842, 13.082], [9.349, 5.873, 6.224], [5.877, 9.773, 9.965], [2.285, 8.568, 11.384], [1.173, 8.268, 10.214], [8.902, 1.745, 8.292], [5.598, 2.186, 10.457], [9.834, 4.478, 6.938], [4.164, 5.95, 10.547], [7.521, 4.468, 11.405], [10.364, 2.475, 10.338], [1.863, 9.152, 7.093], [10.144, 7.732, 7.874], [6.03, 9.548, 5.382], [9.42, 3.087, 6.133], [0.948, 4.583, 7.087], [9.185, 1.55, 6.692], [3.348, 5.159, 8.27], [5.626, 6.527, 10.272], [7.209, 9.273, 7.718], [2.166, 7.961, 5.979], [5.181, 9.909, 12.582], [10.428, 8.636, 9.222], [8.665, 5.574, 11.659], [1.078, 0.036, 7.454], [4.611, 9.432, 7.562], [5.838, 8.989, 8.516], [5.655, 7.423, 8.905], [3.072, 4.225, 18.929], [3.083, 5.631, 16.838], [1.653, 4.303, 22.695], [5.985, 7.57, 11.486], [8.302, 4.155, 18.438], [4.092, 0.794, 22.745], [9.913, 0.547, 17.24], [8.294, 0.986, 18.412], [1.688, 2.556, 20.738], [8.96, 3.533, 15.41], [1.652, 0.803, 22.691], [6.905, 7.797, 22.696], [0.541, 0.753, 19.08], [5.53, 4.297, 21.222], [0.282, 4.299, 21.219], [8.198, 6.046, 22.319], [0.53, 4.329, 19.012], [7.102, 2.554, 18.714], [8.353, 7.796, 18.962], [2.035, 6.037, 18.498], [6.919, 3.761, 12.762], [4.095, 4.296, 22.746], [5.529, 0.795, 21.223], [9.343, 0.799, 22.747], [3.01, 7.813, 18.573], [1.69, 9.547, 20.737], [0.464, 6.103, 17.102], [9.346, 4.298, 22.745], [5.834, 5.931, 17.071], [0.501, 7.778, 19.127], [9.661, 2.55, 20.929], [6.554, 1.127, 14.265], [6.024, 2.512, 16.988], [8.196, 9.546, 22.321], [9.666, 9.551, 20.932], [4.413, 2.546, 20.932], [7.063, 9.507, 18.505], [3.299, 2.653, 16.904], [6.94, 6.048, 20.736], [9.664, 6.048, 20.926], [3.866, 0.282, 15.533], [4.446, 4.371, 17.321], [5.906, 7.858, 19.05], [9.854, 4.42, 17.218], [8.195, 2.548, 22.322], [4.415, 9.545, 20.929], [6.941, 9.542, 20.738], [6.904, 4.3, 22.692], [1.654, 7.796, 22.689], [4.538, 0.983, 17.291], [1.691, 6.044, 20.733], [9.736, 7.767, 17.523], [5.066, 4.192, 15.159], [4.415, 6.045, 20.929], [0.279, 0.801, 21.222], [5.952, 10.001, 16.8], [5.774, 0.8, 19.076], [5.792, 4.297, 19.077], [1.924, 9.4, 18.696], [1.84, 2.572, 18.584], [9.346, 7.796, 22.742], [8.585, 9.396, 17.045], [0.282, 7.797, 21.217], [5.533, 7.795, 21.222], [2.946, 6.045, 22.318], [2.945, 2.547, 22.32], [4.095, 7.795, 22.746], [7.083, 6.162, 18.62], [2.946, 9.544, 22.32], [6.938, 2.546, 20.739], [6.902, 0.796, 22.692], [5.424, 9.995, 14.736], [6.584, 1.342, 12.022], [6.509, 6.284, 15.062], [0.652, 9.395, 17.108], [3.018, 0.645, 18.528], [0.266, 2.548, 17.282], [8.415, 6.224, 16.932], [9.57, 2.307, 13.003], [3.051, 3.254, 14.318], [8.396, 6.328, 14.117], [6.849, 3.054, 14.95], [1.02, 3.07, 14.75]]}, "structure_after_r2SCAN": {"cell_angstrom": [10.5, 10.5, 28.0], "elements": "O O O Si O Si Si Si O O O O O O Si O Si Si O O O O O O Si O Si O O Si Si Si O Si O O O Si Si O O O O O O O O Si O O O Si O Si O O O O O O Si O Si O Si O Si O Si O Si O O O O O O O Hf O O O O O O Hf Hf Hf O Hf O Hf O O Hf O O O O O O O O O O Hf O O Hf O O O O Hf O Hf Hf O O O O Hf O Hf O O Hf O O O Hf Hf O O Hf Hf Hf Hf O Hf Hf O O Hf Ce Ce O O O O O Yb O Yb O", "tags": "10100011111111100111100011000101010111110011101110101110000000100111000011211211212212221111122212121121122211221111222221211221111121222221222111111111111", "positions_angstrom": [[3.708, 8.544, 10.647], [4.009, 0.845, 5.849], [1.494, 1.847, 12.193], [4.506, 9.771, 5.964], [3.148, 3.468, 6.316], [2.521, 4.906, 6.913], [3.002, 4.979, 9.89], [9.153, 2.947, 9.348], [5.121, 8.127, 14.495], [0.172, 5.811, 13.025], [7.687, 10.037, 11.975], [10.116, 0.109, 11.589], [1.642, 5.422, 10.676], [9.443, 8.069, 12.536], [9.916, 2.582, 14.471], [4.399, 2.02, 8.209], [7.486, 9.611, 6.155], [4.07, 2.151, 9.772], [3.894, 1.656, 12.872], [3.292, 0.873, 10.397], [9.499, 1.16, 15.119], [7.993, 0.663, 6.014], [10.472, 0.589, 6.399], [8.596, 8.468, 5.741], [5.164, 8.951, 11.222], [6.571, 5.225, 10.23], [9.773, 7.464, 6.297], [3.448, 8.718, 5.253], [9.188, 4.302, 8.426], [2.797, 0.898, 11.958], [3.411, 1.947, 6.912], [9.195, 6.466, 12.827], [0.634, 7.739, 5.408], [10.464, 1.692, 11.718], [2.069, 1.305, 7.57], [2.237, 9.891, 12.222], [2.172, 7.319, 12.422], [9.076, 9.342, 11.6], [1.657, 5.772, 12.332], [7.991, 3.128, 10.471], [2.666, 6.396, 6.205], [0.243, 10.16, 8.794], [9.052, 8.701, 10.094], [3.125, 3.397, 10.118], [2.676, 4.802, 13.059], [9.349, 5.873, 6.224], [5.853, 9.766, 9.958], [2.251, 8.51, 11.36], [1.145, 8.236, 10.191], [8.902, 1.745, 8.292], [5.51, 2.313, 10.461], [9.834, 4.478, 6.938], [4.163, 5.856, 10.562], [7.498, 4.456, 11.318], [10.39, 2.478, 10.283], [1.863, 9.152, 7.093], [10.144, 7.732, 7.874], [6.03, 9.548, 5.382], [9.42, 3.087, 6.133], [0.948, 4.583, 7.087], [9.185, 1.55, 6.692], [3.348, 5.159, 8.27], [5.594, 6.485, 10.234], [7.209, 9.273, 7.718], [2.166, 7.961, 5.979], [5.134, 9.933, 12.475], [10.405, 8.637, 9.216], [8.649, 5.548, 11.582], [1.078, 0.036, 7.454], [4.611, 9.432, 7.562], [5.838, 8.989, 8.516], [5.655, 7.423, 8.905], [2.898, 4.339, 18.609], [3.114, 5.886, 16.617], [1.468, 4.4, 22.388], [5.926, 7.514, 11.492], [8.157, 4.183, 18.188], [3.906, 0.891, 22.438], [9.727, 0.633, 17.021], [8.102, 1.069, 18.156], [1.503, 2.653, 20.432], [8.852, 3.666, 15.194], [1.466, 0.9, 22.385], [6.719, 7.894, 22.389], [0.351, 0.838, 18.806], [5.344, 4.394, 20.915], [0.096, 4.397, 20.913], [8.012, 6.143, 22.013], [0.375, 4.458, 18.737], [6.955, 2.648, 18.448], [8.186, 7.914, 18.697], [1.923, 6.197, 18.218], [6.821, 3.819, 12.664], [3.909, 4.393, 22.439], [5.344, 0.892, 20.916], [9.157, 0.896, 22.441], [2.85, 7.978, 18.332], [1.505, 9.645, 20.431], [0.432, 6.231, 16.812], [9.16, 4.395, 22.438], [5.887, 5.888, 16.607], [0.349, 7.896, 18.842], [9.475, 2.648, 20.623], [6.428, 1.19, 14.11], [5.85, 2.624, 16.744], [8.01, 9.643, 22.014], [9.48, 9.648, 20.625], [4.227, 2.643, 20.625], [6.903, 9.568, 18.245], [3.168, 2.802, 16.614], [6.754, 6.145, 20.43], [9.478, 6.145, 20.619], [3.651, 0.488, 15.324], [4.325, 4.496, 17.087], [5.746, 7.91, 18.699], [9.724, 4.586, 17.001], [8.009, 2.645, 22.016], [4.229, 9.642, 20.623], [6.755, 9.639, 20.432], [6.719, 4.397, 22.386], [1.468, 7.894, 22.382], [4.37, 1.123, 17.086], [1.505, 6.142, 20.426], [9.604, 7.869, 17.269], [4.908, 4.23, 14.848], [4.229, 6.143, 20.622], [0.093, 0.898, 20.915], [5.755, 10.11, 16.555], [5.586, 0.904, 18.8], [5.625, 4.428, 18.78], [1.746, 9.538, 18.414], [1.655, 2.695, 18.312], [9.16, 7.893, 22.435], [8.418, 9.481, 16.808], [0.096, 7.894, 20.91], [5.347, 7.892, 20.916], [2.76, 6.142, 22.011], [2.759, 2.644, 22.014], [3.909, 7.892, 22.439], [6.966, 6.251, 18.31], [2.76, 9.641, 22.013], [6.752, 2.643, 20.433], [6.716, 0.894, 22.386], [5.186, 10.114, 14.596], [6.536, 1.321, 11.923], [5.827, 6.268, 14.432], [0.488, 9.521, 16.831], [2.816, 0.802, 18.258], [0.096, 2.636, 17.051], [8.463, 6.245, 16.851], [9.497, 2.388, 12.844], [2.928, 3.116, 14.226], [8.01, 6.372, 13.944], [6.774, 3.107, 14.834], [0.897, 3.113, 14.594]]}, "run_times": ["melt and quench of 2 cells with the learned potential PET-MAD, 64 runs (155 atoms): 1,972 to 4,486 s each on 4 vCPUs (AMD EPYC, Intel Xeon).", "r²SCAN relaxation in VASP, 128 runs (155 atoms): 1,279 to 12,850 s each on 16 vCPUs (AMD EPYC, Intel Xeon).", "HSE06 single point in VASP, 4 runs (155 atoms): 1,274 to 2,523 s each on 16 vCPUs (AMD EPYC, Intel Xeon)."]}